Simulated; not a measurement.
{"formula": "AgTaO3", "space_group": "Cmcm", "property": "effective masses", "method": {"name": "r²SCAN without spin–orbit coupling or phonons, as the bare bands' conductivity masses, averaged over each edge's carriers at 300 K", "program": "The DFT code and BoltzTraP2 26.3.1", "known_error": "In our tests against HSE06 with spin–orbit coupling, r²SCAN's mean masses were 8% off for the electrons of 12 semiconductors and 13% off for the holes of nine, which were mostly too light."}, "notes": ["A carrier's mass is the harmonic mean over directions.", "The distance to the next band is the least at one k-point, among the states within 0.1 eV of the edge.", "Spin–orbit coupling on its heavy atoms can change the masses markedly.", "Coordinates of k are in the reciprocal axes of the conventional cell.", "The remaining notes are on the crystal's structure and ground state.", "r²SCAN puts Cu's and Ag's filled d levels too high, so such a compound's gap is typically 0.8 to 1.5 eV too narrow, and can close."], "values": {"electron_mass_mₑ": 0.47, "electron_masses_by_direction_mₑ": {"along b": 0.32, "along c": 0.34, "along a": 3.3}, "electron_density_of_states_mass_mₑ": 0.86, "effective_density_of_conduction_states_at_300_K_per_cm3": 2e+19, "conduction_bottom_at": "zone-boundary point k = (0, 1, 0)", "distance_to_the_next_conduction_band_eV": 0.01, "hole_mass_mₑ": 2.4, "hole_masses_by_direction_mₑ": {"along c": 1.8, "along b": 2.8, "along a": 3.2}, "hole_density_of_states_mass_mₑ": 2.5, "effective_density_of_valence_states_at_300_K_per_cm3": 1e+20, "valence_top_at": "zone-boundary point k = (0, 1, 0)", "distance_to_the_next_valence_band_eV": 0.0}, "structure": {"cell": {"a": 7.813, "b": 7.874, "c": 7.878}, "sites": [["Ag", "4c", 0, 0.0039, 0.25], ["Ag", "4c", 0, 0.5056, 0.25], ["Ta", "8d", 0.25, 0.25, 0], ["O", "8e", 0.2136, 0, 0], ["O", "8f", 0, 0.2845, 0.0337], ["O", "8g", 0.216, 0.7445, 0.25]], "relaxed_in": "r²SCAN", "starting_structure": "a calculated one from the Open Quantum Materials Database"}, "ground_state": {"method": "r²SCAN", "program": "dft", "energy_above_hull_meV_per_atom": 0, "magnetic_order": "none"}, "run_times": {"this_property": ["r²SCAN single point with band energies, 6 runs (20 atoms, 32 k-points): from 8 s (bands at 50 k-points) to 27 s (bands at 320 k-points) on 16 vCPUs (AMD EPYC), summing to 1.7 min.", "BoltzTraP2, band interpolation and Boltzmann transport (20 atoms, 14 bands, 808 irreducible k-points): 34 s on 4 vCPUs (AMD EPYC).", "Together these used 29 vCPU-minutes."]}}